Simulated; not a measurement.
{"formula": "Ba3PdAg3", "space_group": "C2/m", "property": "electric field gradients and quadrupole couplings", "method": {"name": "r²SCAN", "program": "our DFT code", "known_error": "In our tests on 74 crystals, 83 quadrupole couplings of various elements lay typically 10% from the measured ones, and within 25% four times in five, though small ones can be far off."}, "notes": ["The gradients are for atoms at rest. Vzz is the tensor's principal value of largest size. A coupling is the size of eQVzz/h, for the isotope's tabulated quadrupole moment Q (Stone, IAEA, INDC(NDS)-0833, 2021). A site's number counts its element's sites in the structure's order.", "The gradient at Pd is what is left of large parts that cancel. In our repeats of gradients over 0.3 × 10²¹ V/m² that passed our other checks, our DFT code's and VASP's sizes differed by over a quarter at 3 of 36 sites of Pd and 12 of 55 of Pt."], "caution": "Some of these results are doubtful; see the notes after them.", "structure": {"cell": {"a": 12.17, "b": 4.621, "c": 17.221, "beta": 109.6}, "sites": [["Ba", "4i", 0.0291, 0, 0.2627], ["Ba", "4i", 0.1759, 0, 0.5795], ["Ba", "4i", 0.321, 0, 0.9076], ["Pd", "4i", 0.3973, 0, 0.129], ["Ag", "4i", 0.053, 0, 0.9406], ["Ag", "4i", 0.325, 0, 0.2661], ["Ag", "4i", 0.47, 0, 0.5768]], "relaxed_in": "r²SCAN", "starting_structure": "a calculated one from the Alexandria database"}, "values": {"sites": {"Ba1": {"Vzz_1e21_V_per_m2": 3.53, "asymmetry": 0.83, "Vzz_axis": "along a (towards a neighbouring Ag)", "isotope": "137Ba", "quadrupole_coupling_size_MHz": 20.1, "highest_NQR_line_MHz": 11.2}, "Ba2": {"Vzz_1e21_V_per_m2": -2.01, "asymmetry": 0.81, "Vzz_axis": "along b", "isotope": "137Ba", "quadrupole_coupling_size_MHz": 11.5, "highest_NQR_line_MHz": 6.33}, "Ba3": {"Vzz_1e21_V_per_m2": -4.75, "asymmetry": 0.66, "Vzz_axis": "at 44° to its shortest bond (to Pd)", "isotope": "137Ba", "quadrupole_coupling_size_MHz": 27.1, "highest_NQR_line_MHz": 14.5}, "Pd": {"Vzz_1e21_V_per_m2": 7.58, "asymmetry": 0.47, "isotope": "105Pd", "quadrupole_coupling_size_MHz": 121, "highest_NQR_line_MHz": 34.9}, "Ag1": {"Vzz_1e21_V_per_m2": 12.1, "asymmetry": 0.02}, "Ag2": {"Vzz_1e21_V_per_m2": -8.13, "asymmetry": 0.69}, "Ag3": {"Vzz_1e21_V_per_m2": -5.23, "asymmetry": 0.81}}}, "ground_state": {"method": "r²SCAN", "program": "our DFT code", "energy_above_hull_meV_per_atom": 25, "magnetic_order": "none"}, "notes_on_the_results": {"notes": ["At Pd, Ag1, Ag2 and Ag3, a coarser mesh of k-points may change the gradient by up to a quarter, or by 0.04 × 10²¹ V/m² where it is small.", "Where the asymmetry is near 1, Vzz's sign and axis say little."]}, "run_times": {"this_property": ["Our DFT code, r²SCAN single point with electric field gradients, 2 runs (14 atoms): 26 s (225 k-points) and 47 s (480 k-points) on 16 vCPUs (AMD EPYC)."]}}